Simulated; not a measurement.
{"formula": "TiAl2", "space_group": "Cmmm", "property": "vacancy", "of": {"defect": "Ti vacancy", "charge": 0}, "method": {"name": "r²SCAN supercell, relaxed in a fixed cell", "program": "dft", "known_error": "In 25 pure metals the vacancy's energy was 0.3 eV from the measured one on average and up to 1.1 eV off; no alloy or metallic compound was checked, and of magnetic compounds only two oxides, whose O vacancies were 0.3 and 0.9 eV too high."}, "notes": ["It is in a supercell of 54 atoms that repeats every 9.3 Å.", "In the compound the chemical potential of Ti is at most its element's, and wherever it is lower, the vacancy costs less by as much."], "structure": {"cell": {"a": 3.915, "b": 12.065, "c": 3.992}, "sites": [["Ti", "4i", 0, 0.3436, 0], ["Al", "2a", 0, 0, 0], ["Al", "2c", 0.5, 0, 0.5], ["Al", "4j", 0, 0.1725, 0.5]], "relaxed_in": "r²SCAN", "starting_structure": "a measured one from the Crystallography Open Database"}, "values": {"formation_energy_with_its_atom_put_in_its_element_eV": 2.29, "the_same_with_no_atom_moved_eV": 2.42, "element_as": "ω-Ti (space group P6/mmm, lower in r²SCAN than its usual form)", "change_of_net_moment_muB": 0.0}, "ground_state": {"method": "r²SCAN", "program": "dft", "energy_above_hull_meV_per_atom": 0, "magnetic_order": "none"}, "notes_on_the_results": {"notes": ["Relaxing moves the nearest atoms: 10 Al by 0.04 Å inwards on average; 2 Ti by 0.02 Å outwards on average.", "A learned potential (PET-OMat) gave DFT its first guess, and found no other low minimum by pushing the atoms around this vacancy."]}, "run_times": {"this_property": ["The learned potential PET-OMat, relaxations of a supercell with a vacancy (53 atoms, 1 defect position): 33 s on 16 vCPUs (AMD EPYC).", "r²SCAN relaxation in a fixed cell, 2 runs (24 k-points, 4 steps): 81 s (54 atoms) and 2.5 min (53 atoms) on 16 vCPUs (AMD EPYC).", "r²SCAN single point, 5 runs: from 9 s (6 atoms, 1,575 k-points) to 3.2 min (53 atoms, 24 k-points, spin-polarised) on 16 vCPUs (AMD EPYC), summing to 7.0 min.", "r²SCAN single point (6 atoms, 216 k-points): 8 s on 4 vCPUs (AMD EPYC).", "Together these used 3.1 vCPU-hours.", "Its runs, timed or not, include those on the perfect crystal, but not any shared ones behind its element's energy."]}}